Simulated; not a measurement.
{"formula": "Rb3KIn2I6", "space_group": "C2/m", "property": "orbital make-up of the electronic states", "method": {"name": "r²SCAN+rVV10, with Löwdin's projections of the states", "program": "our DFT code", "known_error": "In our tests on 61 crystals, our DFT code and VASP agreed within 0.05 eV on a centre and 1 point on a share nine times in ten, but another choice of orbitals often changes a share by 10 to 60% of itself, and typically moves a centre by 0.1 eV, or by 0.3 for an early metal's d and 0.7 for a metal's p."}, "notes": ["Our DFT code projects the states on free atoms' orbitals, made orthogonal by Löwdin's method, and our own script averages over energy, so counts and shares are approximate.", "A shell's centre is the mean energy of the middle 80% of its filled states, over all its element's atoms, and its marks are the means around their 10% and 90% points. Its count includes its share of the bonds, so a formally empty shell has one too.", "Energies are from the valence-band top, and states are counted down to −17 eV. A shell may have gaps between its marks, so its centre is a mean and needn't be a level. Weight in a distant band can pull a mark far out, and the centre too.", "The shares of the highest filled and the lowest empty state are means over any states that are degenerate with them. Those within 0.3 eV can differ, since a flatter band nearby can outweigh that state.", "The rest of the states lies in shells that aren't named, such as most elements' outer s, or in no orbital, as between the atoms. Most metals' empty p shells aren't projected on, so their neighbours' counts and shares take in part of that weight.", "These states are calculated without spin–orbit coupling, which would split I 5p, In 5p and Rb 4p.", "The remaining notes are on the crystal's structure and ground state.", "The gap of a halide in r²SCAN+rVV10 is typically 25 to 35% too narrow, by our tests."], "values": {"filled_shells": {"Rb 4p": {"electrons_per_atom": 6.0, "centre_eV": -10.4, "lower_mark_eV": -10.6, "upper_mark_eV": -10.3}, "K 3p": {"electrons_per_atom": 6.0, "centre_eV": -13.23, "lower_mark_eV": -13.3, "upper_mark_eV": -13.2}, "In 5s": {"electrons_per_atom": 2.0, "centre_eV": -2.43, "lower_mark_eV": -3.8, "upper_mark_eV": 0.0}, "In 5p": {"electrons_per_atom": 0.9, "centre_eV": null, "lower_mark_eV": null, "upper_mark_eV": -1.6}, "I 5p": {"electrons_per_atom": 5.6, "centre_eV": -1.58, "lower_mark_eV": -2.5, "upper_mark_eV": -0.9}}, "shares_within_0.3_eV_of_the_valence_band_top_percent": {"I 5p": 58, "In 5s": 38, "the rest": 4}, "shares_within_0.3_eV_of_the_conduction_band_bottom_percent": {"In 5p": 69, "I 5p": 5, "the rest": 25}, "shares_of_the_highest_filled_state_percent": {"I 5p": 61, "In 5s": 36, "the rest": 3}, "shares_of_the_lowest_empty_state_percent": {"In 5p": 64, "I 5p": 3, "the rest": 33}}, "structure": {"cell": {"a": 21.96, "b": 5.035, "c": 10.091, "beta": 103.19}, "sites": [["Rb", "2a", 0, 0, 0], ["Rb", "4i", 0.3328, 0, 0.6675], ["K", "2c", 0, 0, 0.5], ["In", "4i", 0.3332, 0, 0.1666], ["I", "4i", 0.1638, 0, 0.5905], ["I", "4i", 0.1696, 0, 0.0753], ["I", "4i", 0.4969, 0, 0.2565]], "relaxed_in": "r²SCAN+rVV10", "starting_structure": "a calculated one from the Alexandria database"}, "ground_state": {"method": "r²SCAN+rVV10", "program": "our DFT code", "energy_above_hull_meV_per_atom": 31, "magnetic_order": "none"}, "notes_on_the_results": {"notes": ["Part of In 5p lies far down, among the s bands, which pull its lower mark down to −11.8 eV, and can pull its centre too, which comes out at −3.13 eV, so neither is given as a value.", "The highest energy at which Rb 4p holds most of the states is −10.25 eV, and the next band begins 6.35 eV above that. The highest energy at which K 3p holds most of the states is −13.15 eV, and the next band begins 1.15 eV above that."]}, "run_times": {"this_property": ["Our DFT code, r²SCAN+rVV10 single point with density of states (12 atoms, 75 k-points, 864-point k-mesh for the density of states): 46 s on 16 vCPUs (AMD EPYC)."]}}